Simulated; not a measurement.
{"formula": "SnCl2", "space_group": "Pnma", "property": "the gap in a hybrid that is tuned to an exact condition in this crystal", "method": {"name": "an optimally tuned hybrid, starting from the crystal as relaxed in r²SCAN+rVV10", "program": "Our DFT code; Quantum ESPRESSO 7.5 and the patched development version 8.0dev_s227 for the tuning; Wannier90 4.0.3", "run_in": "an optimally tuned hybrid with spin–orbit coupling", "in_general": "It is a PBE-based variant of Wing et al.'s hybrid (arXiv:2012.03278). Exact exchange has a share 1/ε∞ at long range. At short range it is tuned until removing an electron from a valence Wannier function costs its level's depth. Elements beyond Ni bring spin–orbit coupling. On 16 simple solids' measured cells, ours missed measured gaps by 0.13 eV on average, 0.4 at worst, allowing for omitted zero-point motion. Quantum ESPRESSO gives the energies, Wannier90 the function, pydefect the images' term and our DFT code the bands. Our own scripts find the share and the function's level and spread, and take spin–orbit coupling and off-mesh edges from a simpler hybrid.", "caveats": ["With r²SCAN's permittivity in place of a hybrid's, this version's gaps lay 0.1 eV under the published method's on average in 16 solids, and 0.3 eV under at most."]}, "notes": ["The crystal as relaxed in r²SCAN+rVV10 was calculated, with no atom moved, in a hybrid based on PBE whose share of exact exchange changes smoothly with the distance between electrons, from one value to another, and is half-way at 1.3 Å. That distance, set by a range parameter of 0.2 per bohr, is held fixed. Quantum ESPRESSO and Wannier90 tuned the share, and our DFT code gave the bands.", "The share at short range was tuned on a Wannier function of the topmost isolated valence bands (6 per formula unit), the one whose mean level was highest in a first trial. Its centre is at Cl, and its spread is 1.87 Å²."], "values": {"band_gap_by_the_optimally_tuned_hybrid_in_eV": 4.6, "excess_of_the_least_direct_gap_over_the_band_gap_by_the_optimally_tuned_hybrid_in_eV": 0.26, "tuned_share_of_exact_exchange_at_short_range_in_%": 34.5, "spread_of_the_Wannier_function_that_it's_tuned_on_in_Å²": 1.87}, "structure": {"cell": {"a": 7.828, "b": 4.315, "c": 9.305}, "sites": [["Sn", "4c", 0.2306, 0.25, 0.0708], ["Cl", "4c", 0.0226, 0.25, 0.848], ["Cl", "4c", 0.143, 0.25, 0.4222]], "relaxed_in": "r²SCAN+rVV10", "starting_structure": "a measured one from the Crystallography Open Database"}, "notes_on_the_results": {"notes": ["At long range the share is 21.1%, the inverse of the electronic permittivity, which by perturbation theory in r²SCAN is 4.73, the mean of the principal values 4.26, 4.80 and 5.13.", "In exact theory, taking an electron out of the highest filled level costs just that level's depth. A solid's bands are too spread out to show whether a hybrid obeys this, so it is asked of the function. In a cell of 48 atoms, with 0.41 eV added for the hole's periodic images, taking the electron out cost 0.19 eV more than the depth at a share of 28%, and 0.01 eV less than the depth at a share of 35%. A straight line through those gives the tuned share, 34.5%. An error of a tenth in the images' term would move that by 1.4 points.", "Band gap in the tuned hybrid, with spin–orbit coupling: 4.60 eV, indirect, from a point near k = (0, 0.33, 0) to the zone-boundary point k = (0.5, 0, 0.5). The least direct gap is 4.86 eV, at a point near k = (0.43, 0, 0.22). Without the coupling the band gap is 4.65 eV. Here k is in the reciprocal axes of the conventional cell."]}, "run_times": {"this_calculation": ["Our DFT code, r²SCAN DFPT permittivity and Born charges with their ground state (12 atoms, 36 k-points, 96-point k-mesh for the field's response in a reduced basis): 50 s on 16 vCPUs (AMD EPYC).", "pydefect, image-charge correction: 2 s on 4 vCPUs (AMD EPYC).", "Our DFT code, PBE-based global hybrid single point with band energies (12 atoms, 20 k-points, bands at 6 k-points): 66 s on 16 vCPUs (Intel Xeon).", "Our DFT code, range-separated hybrid single point (12 atoms, 20 k-points): 31 s on 16 vCPUs (Intel Xeon).", "Our DFT code, r²SCAN+SOC single point with band energies (12 atoms, 24 k-points, with a search for the band edges over many further k-points): 3.1 min on 16 vCPUs (AMD EPYC).", "Our DFT code, PBE-based global hybrid+SOC single point with band energies (12 atoms, 20 k-points, bands at 4 k-points): 17 min on 16 vCPUs (AMD EPYC)."]}}